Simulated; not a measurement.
{"formula": "Cs3Cu2HgCl9", "space_group": "P-3m1", "property": "relaxed structure and formation energy", "method": {"name": "r²SCAN+rVV10", "program": "dft", "known_error": "On compounds with a large volume per atom in our tests, it missed measured formation enthalpies by 0.06 eV per atom and volumes by 1.7% on average. Its competing phases and elements may have used any of our builds. Put on one zero, their energies agreed within 0.13 meV per atom in nine of ten, but about one magnetic run in fifty ended in another state."}, "notes": ["A learned potential took the relaxation's first steps, and DFT finished it. No distortion of lower symmetry was looked for, except any that an order of spins or orbitals brings, so the crystal may be unstable against one.", "The values with spin–orbit coupling rest on a further run, with no atom moved and the spins started along c. All the others leave it out.", "The hull is built from a list of measured and predicted phases of these elements, in the same method. Most of those were relaxed by a learned potential and then loosely by DFT, which in a few left the potential's cell as it was.", "In our tests the cohesive energies of 22 transition metals missed by 0.4 eV per atom on average, and a compound carries its elements' errors in proportion.", "The states at the Fermi level are averaged over about 0.1 eV.", "A label such as Cs1 counts that element's sites, in the structure's order.", "The formation energy is relative to bcc Cs, fcc Cu, solid Hg and Cl₂ molecules.", "Our list of phases has no other structure of this formula, so none was compared.", "r²SCAN binds monovalent Cu in halides too weakly against divalent Cu and the metal, by 0.3 to 0.5 eV for each Cu atom in our tests against measurement. So it makes the real CuCl, CuBr and CuI unstable, and halides with less Cu too stable.", "Without a U, r²SCAN+rVV10 can turn an insulating oxide or halide with moments into a metal.", "r²SCAN+rVV10 can give a metal moments that are too large, or that the real one lacks, and can choose the wrong order."], "values": {"formation_energy_eV_per_atom": -1.465, "energy_above_hull_meV_per_atom": 31, "cohesive_energy_eV_per_atom": 3.01, "band_gap_eV": 0.0, "states_at_fermi_level_per_eV_per_atom": 0.13, "unenhanced_sommerfeld_coefficient_mJ_per_K2_per_mol_of_atoms": 0.3, "density_g_per_cm3": 4.58, "volume_Å3_per_atom": 25.28, "magnetic_order": "antiferromagnetic", "kind_of_order_is_decided_in_this_method": true, "net_moment_μB_per_formula_unit": 0.0, "formation_energy_with_spin_orbit_eV_per_atom": -1.464, "band_gap_with_spin_orbit_eV": 0.0, "states_at_fermi_level_with_spin_orbit_per_eV_per_atom": 0.13, "dimensions_of_bonding": 3, "is_polar": false, "nearest_neighbours_Å": {"Cu–Cl": 2.44, "Hg–Cl": 2.65, "Cs–Cl": 3.52}, "neighbours": {"Cs1": "12 Cl (6 at 3.52 and 6 at 3.55 Å) [CsCl₁₂ cuboctahedron]", "Cs2": "12 Cl (6 at 3.55, 3 at 3.56 and 3 at 3.58 Å) [CsCl₁₂ cuboctahedron]", "Cu": "6 Cl at 2.44 Å [CuCl₆ octahedron]", "Hg": "6 Cl at 2.65 Å [HgCl₆ octahedron]", "Cl1": "2 Cu at 2.44 Å (180° apart) and 4 Cs (2 at 3.55 and 2 at 3.56 Å)", "Cl2": "1 Cu at 2.44 Å, 1 Hg at 2.65 Å (Cu–Cl–Hg 179°) and 4 Cs (1 at 3.52, 2 at 3.55 and 1 at 3.58 Å)"}, "lowest_mixture_of_other_formulas": [{"formula": "Cs2CuHgCl6", "space_group": "I4/mmm", "share_of_atoms": 0.667, "formation_energy_eV_per_atom": -1.504, "structure_is_from": "Alexandria"}, {"formula": "CsCuCl3", "space_group": "P6_122", "share_of_atoms": 0.333, "formation_energy_eV_per_atom": -1.479, "structure_is_from": "the Materials Project"}], "energy_above_that_mixture_meV_per_atom": 31}, "structure": {"cell": {"a": 7.09, "c": 8.71}, "sites": [["Cs", "1a", 0, 0, 0], ["Cs", "2d", "1/3", "2/3", 0.3343], ["Cu", "2d", "1/3", "2/3", 0.8465], ["Hg", "1b", 0, 0, 0.5], ["Cl", "3e", 0.5, 0, 0], ["Cl", "6i", 0.1742, 0.8258, 0.6793]], "relaxed_in": "r²SCAN+rVV10", "before_relaxation": {"source": "a calculated one from the Alexandria database", "space_group": "P-3m1", "cell": {"a": 7.217, "c": 8.874}, "sites": [["Cs", "1a", 0, 0, 0], ["Cs", "2d", "1/3", "2/3", 0.3335], ["Cu", "2d", "1/3", "2/3", 0.8452], ["Hg", "1b", 0, 0, 0.5], ["Cl", "3e", 0.5, 0, 0], ["Cl", "6i", 0.1745, 0.8255, 0.6802]]}}, "notes_on_the_results": {"notes": ["Through its 6 Cl, Cu shares corners with 3 Cu (Cu–Cl–Cu 180°) and 3 Hg. Through its 6 Cl, Hg shares corners with 6 Cu. That count leaves out Cs.", "In its magnetic order, a distortion strains the crystal by up to 0.7% and shifts atoms by up to 0.08 Å, which is averaged out in the structure that is given. Before that averaging, Cu has 6 Cl at 2.35 to 2.48 Å.", "Its Fermi level lies about 0.5 eV below a gap of about 0.7 eV, with 4 holes between them for every 30 atoms.", "With spin–orbit coupling it has no gap, as the last band that the electrons could fill and the next overlap by at least 0.15 eV. Without it there is none, as they overlap by at least 0.15 eV. The two overlaps come from different k-points, so a change in them needn't all be the coupling's."]}, "run_times": {"relaxation_and_ground_state": ["The learned potential PET-MAD, first guess at the structure, which DFT may not use (15 atoms): 13 s on 4 vCPUs (AMD EPYC).", "r²SCAN+rVV10 single point, 4 runs (15 atoms): from 14 s (4×4×4 k-mesh, light settings) to 48 s (4×4×4 k-mesh, spin-polarised, light settings) on 4 vCPUs (Intel Xeon), summing to 1.7 min.", "r²SCAN+rVV10 single point, 9 runs (spin-polarised): from 18 s (30 atoms, 32 k-points, light settings) to 91 s (30 atoms, 144 k-points) on 16 vCPUs (Intel Xeon), summing to 4.8 min.", "r²SCAN+rVV10 relaxation, 3 runs (spin-polarised): from 25 s (15 atoms, 135 k-points, 5 steps) to 95 s (30 atoms, 60 k-points, 7 steps) on 16 vCPUs (Intel Xeon), summing to 2.6 min.", "r²SCAN+rVV10 single point with band energies (30 atoms, 144 k-points, bands at 117 k-points, spin-polarised): 2.7 min on 16 vCPUs (Intel Xeon).", "r²SCAN+rVV10 single point with density of states (30 atoms, 24 k-points, 192-point k-mesh for the density of states, spin-polarised): 2.1 min on 16 vCPUs (Intel Xeon).", "r²SCAN+rVV10+SOC single point with density of states (30 atoms, 24 k-points, 192-point k-mesh for the density of states): 32 min on 16 vCPUs (Intel Xeon).", "r²SCAN+rVV10+SOC single point with band energies (30 atoms, 24 k-points, bands at 14 k-points): 2.2 min on 16 vCPUs (Intel Xeon).", "Together these used 13 vCPU-hours."]}}